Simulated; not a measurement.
{"step": "CHNH* → HCN* + H*", "face": "ZrSi₂(021)", "about": "Part of a network of reactions for the thermal atomic layer deposition of ZrSi2 on itself. The slab was cut from the crystal at rev-vdW-DF2's lattice (a = 3.698, b = 14.789, c = 3.674 Å), and is 8.9 Å thick, with its lowest 56% of atoms held and Si outermost. In rev-vdW-DF2 it had the lowest surface energy, by only 2.8%, of 36 endings of 9 low-index faces that aren't polar, each in its smallest cell, at chemical potentials midway between those of the film's equilibria with its two neighbouring solids. In rev-vdW-DF2's tests of this slab with Cl, CO and an adatom, a finer k-mesh than the energies' moved an energy of adsorption by up to 0.02 eV (1.3%), a wider cell (where the site was the same) by 0.03 eV (2.3%), and more held layers by 0.10 eV (7.1%), where the percentages are of those energies' mean size. By rev-vdW-DF2's static energies this ending would take up more Si even at the film's Si-poor limit, so a lone fragment here binds to a face that would probably be partly covered.", "method": "Plane-wave PAW DFT in our DFT code. rev-vdW-DF2 made the structures and vibrations, from starts that learned potentials proposed, and r²SCAN+rVV10, optB88-vdW and RPBE are single points on those structures. optB88-vdW is close kin to rev-vdW-DF2, so their agreement shows little, and RPBE has no dispersion, so it binds large fragments too weakly. A star marks what is adsorbed. Each fragment is alone in its cell on a clean face, where a film that grows is crowded and rough. Energies are electronic, with no zero-point energy unless they say so. The slab is Zr18Si36, with its lowest 30 atoms held, in a cell of 0.92 nm² by 25 Å, with a dipole correction. Its k-mesh is 2×2 shifted for structures and 3×3 for energies, which are extrapolated from a Gaussian smearing of 0.2 eV. Each energy had a search for lower electronic states. rev-vdW-DF2's also tested for a magnet, and the other methods have spin only where it found one. Wavenumbers are with the slab held still, so by the reduced mass the stretch of a bond to one of its atoms is too low, by up to about half where that atom is much the lighter. Reactants and products are each at their lowest found, and apart, from runs that aren't among those timed here. Atoms count as bonded within 1.22 times the sum of their covalent radii plus 0.1 Å, and hollows of different stacking aren't told apart.", "search": "The learned potential PET-MAD began 18 scans and 40 guesses with the bonds half made, and refined the lowest, which it also tried at 24 other places. Another learned potential climbed from 32 copies of the lowest tops. DFT tried 3 of the lowest paths, and a lower one may exist. Moves between sites and conformers are taken to be faster than the step. One calculator jumped between all these structures, which is the likely cause of any warning on its trajectory's energy.", "known_errors": ["Against 15 barriers of small molecules on Ru, Rh, Ir and NiAl, derived from measurements (three are those of functionals that match molecular beams, one of them RPBE), the mean absolute error was 0.41 eV (46% of the mean size) in rev-vdW-DF2, 0.50 (55%) in r²SCAN+rVV10, 0.35 (39%) in optB88-vdW and 0.16 (18%) in RPBE. On average rev-vdW-DF2 put the 7 from the gas 0.56 eV (77%) too low, the 5 splittings on the surface 0.29 eV (31%) too low and the 3 recombinations 0.28 eV (22%) too high. In rev-vdW-DF2, 29 differences between them of over 0.2 eV (0.87 on average) were 58% off, and 86% had the right sign. So rev-vdW-DF2 missed our pass mark (0.2 eV and 25%, with differences under 50% off and 85% right in sign). RPBE met it. Trends between faces are barely tested. No measured case had a halogen, a precursor or a large ligand, or was on Mo or a silicide.", "A random 162 steps were searched again on PET-MAD alone, about three times as hard and from another seed. In rev-vdW-DF2 its top was over 0.1 eV lower (about 14% of a typical barrier) in 24, and that much higher in 11. Only 10 of the lower ones were converged saddles that lead to the products, and those were at most 0.5 eV lower.", "As a test of the program alone, VASP made r²SCAN+rVV10 single points on the same structures for 1099 steps of smaller fragments without spin. Its barriers differed from our DFT code's by a mean 0.004 eV (0.6% of their mean size), and by at most 0.03."], "outcome": "The top is a saddle that was converged on DFT's forces, with a negative curvature along its mode. DFT relaxations from its two sides gave the structures before and after it. Those could stop at 0.05 eV/Å, so either may be a shelf and no true minimum.", "top_above_the_reactants_eV": {"rev-vdW-DF2": 1.16, "r²SCAN+rVV10": 1.21, "optB88-vdW": 1.22, "RPBE": 1.29, "range": "0.13 eV, 11% of their mean size (0.06 eV without RPBE)"}, "reaction_energy_eV": {"rev-vdW-DF2": -0.11, "r²SCAN+rVV10": -0.15, "optB88-vdW": -0.13, "RPBE": 0.18, "range": "0.33 eV, 232% of their mean size (0.04 eV without RPBE)", "signs": "differ, but only by RPBE's"}, "rates": {"about": "By transition-state theory, at kT/h over the highest in free energy of the top and the two sides, with no tunnelling, diffusion or count of equivalent paths. Where two fragments meet, a constant is per site, and is to be multiplied by both coverages. The adsorbate's atoms vibrate harmonically on a rigid slab, with imaginary modes and those under 50 cm⁻¹ raised to that, which understates the entropy of what is loosely bound.", "°C": [200, 300, 400], "forward": {"rev-vdW-DF2_zero_point_change_to_the_top_eV": -0.22, "rev-vdW-DF2_prefactor_over_the_top_at_300_°C_per_s": "2.6e+12", "log10_rate_constant_per_s": {"rev-vdW-DF2": [2.3, 4.1, 5.4], "r²SCAN+rVV10": [1.7, 3.6, 5.0], "optB88-vdW": [1.6, 3.6, 4.9], "RPBE": [0.9, 3.0, 4.4], "range": [1.4, 1.1, 1.0], "range_without_RPBE": [0.7, 0.5, 0.5]}}, "backward": {"rev-vdW-DF2_zero_point_change_to_the_top_eV": -0.07, "rev-vdW-DF2_prefactor_over_the_top_at_300_°C_per_s": "7.9e+12", "log10_rate_constant_per_s": {"rev-vdW-DF2": [0.1, 2.4, 4.0], "r²SCAN+rVV10": [-0.9, 1.6, 3.3], "optB88-vdW": [-0.7, 1.7, 3.4], "RPBE": [1.8, 3.7, 5.2], "range": [2.7, 2.1, 1.9], "range_without_RPBE": [1.0, 0.8, 0.7]}}}, "in_rev-vdW-DF2": {"apart": {"CHNH*": "C to 1 Si; N to 1 Zr", "HCN*": "C to 1 Si and 1 Zr; N to 1 Si and 2 Zr", "H*": "H to 1 Si and 1 Zr"}, "along_the_path": {"before": {"eV_against_the_top_on_the_structures_mesh": -0.97, "parting_N3–H4_Å": 1.03, "bonded": "C to 1 Si and 1 Zr; N to 1 Si and 1 Zr"}, "top": {"eV_against_the_top_on_the_structures_mesh": 0.0, "parting_N3–H4_Å": 1.51, "bonded": "C to 1 Si and 1 Zr; N to 1 Si and 1 Zr; H to 1 Si"}, "after": {"eV_against_the_top_on_the_structures_mesh": -0.41, "parting_N3–H4_Å": 2.56, "bonded": "C to 1 Si and 1 Zr; N to 1 Si and 1 Zr; H to 1 Si and 1 Zr"}}, "at_the_top": {"bonds_to_the_slab_Å": {"C1–Si(s)": [1.92], "C1–Zr(s)": [2.5], "N3–Si(s)": [1.81], "N3–Zr(s)": [2.43], "H4–Si(s)": [1.72]}, "own_bonds_Å": {"C1–H2": 1.1, "C1–N3": 1.33}, "bader_charge_e": -1.79, "bader_charges_e": {"C1": -0.21, "H2": 0.06, "N3": -1.47, "H4": -0.16}, "work_function_eV": {"clean": 4.95, "with_it": 4.71}, "d_band_centre_of_the_bonded_atoms_when_clean_eV": 1.29, "largest_move_of_a_slab_atom_Å": 0.12, "wavenumbers_cm-1": "991i 307 351 412 454 565 719 765 809 1193 1286 2949", "structure_Å": "C1 0.00 0.00 0.84; H2 0.20 -0.71 1.66; N3 0.79 1.07 0.75; H4 2.27 0.80 0.71; Zr(s) 1.30 -0.16 -1.28; Si(s) -1.38 -0.48 -0.40; Si(s) 0.68 2.49 -0.36; Si(s) 3.83 0.44 0.08"}}, "run_times": ["a search for a fragment's poses with the learned potential PET-MAD (58 atoms): 185 s on 16 vCPUs (Intel Xeon).", "a search for a step's saddles with the learned potential PET-MAD (58 atoms): 544 s on 16 vCPUs (AMD EPYC).", "rev-vdW-DF2 search for a saddle and its ends in our DFT code, with the learned potential PET-MAD choosing the steps (58 atoms): 334 s on 16 vCPUs (AMD EPYC).", "rev-vdW-DF2 relaxation of a slab in our DFT code (54 atoms): 18 s on 16 vCPUs (AMD EPYC).", "rev-vdW-DF2 single point on a slab in our DFT code, with a search for lower electronic states, 3 runs (54 to 58 atoms): 11 to 277 s each on 16 vCPUs (AMD EPYC, Intel Xeon).", "r²SCAN+rVV10 single point on a slab in our DFT code, with a search for lower electronic states, 2 runs (54 to 58 atoms): 65 to 105 s each on 16 vCPUs (AMD EPYC, Intel Xeon).", "optB88-vdW single point on a slab in our DFT code, with a search for lower electronic states, 2 runs (54 to 58 atoms): 50 to 60 s each on 16 vCPUs (Intel Xeon).", "RPBE single point on a slab in our DFT code, with a search for lower electronic states, 2 runs (54 to 58 atoms): 16 to 50 s each on 16 vCPUs (AMD EPYC, Intel Xeon).", "searches for saddles and their ends with a learned potential, and not DFT (58 atoms): 21 s on one shared H100.", "rev-vdW-DF2 force constants of an adsorbate by finite differences in our DFT code (58 atoms): 222 s on 16 vCPUs (Intel Xeon)."]}